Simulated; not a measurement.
{"formula": "Cs2HgBrCl3", "space_group": "Immm", "property": "refractive index and optical absorption", "method": {"name": "r²SCAN+rVV10 by independent particles, moved to HSE06's gap, without excitons, local fields, phonons or spin–orbit coupling", "program": "dft", "known_error": "In our tests on 54 crystals with direct gaps over 1.2 eV, it missed the refractive index measured below the gap by 3% on average, while Abbe numbers were about a quarter too high, and absorption near the edge was often only half the measured."}, "notes": ["If p, d or f levels of Hg form a band edge, spin–orbit coupling mixes them, which can brighten a weak or forbidden transition, though not one that parity forbids.", "The onsets share the error of HSE06's gap. In our tests on 150 semiconductors to which it gave 1 to 4 eV, HSE06 missed the measured gap by 0.3 eV on average, and was up to about 1 eV too narrow in ionic ones.", "The remaining notes are on the crystal's structure and ground state.", "The gap of a halide in r²SCAN+rVV10 is typically 25 to 35% too narrow, by our tests."], "caution": "Some of these results are doubtful; see the notes after them.", "values": {"refractive_index_at_long_wavelengths": 1.82, "electronic_permittivity": 3.31, "refractive_index_at_589_nm": 1.89, "refractive_index_at_589_nm_by_polarisation": {"along a": 1.87, "along b": 1.94, "along c": 1.85}, "birefringence_at_long_wavelengths": 0.068, "birefringence_at_589_nm": 0.099, "abbe_number": null, "onset_of_direct_absorption_at_1_per_μm_eV": 3.56, "onset_above_band_gap_eV": 1.48, "onset_of_direct_absorption_at_10_per_μm_eV": 3.68, "direct_absorption_at_589_nm_per_μm": 0, "efficiency_of_an_ideal_solar_cell_0.5_μm_thick_by_direct_absorption_percent": 0.5}, "structure": {"cell": {"a": 5.377, "b": 5.48, "c": 16.886}, "sites": [["Cs", "4i", 0, 0, 0.358], ["Hg", "2a", 0, 0, 0], ["Br", "2d", 0.5, 0, 0.5], ["Cl", "2b", 0, 0.5, 0.5], ["Cl", "4i", 0, 0, 0.1563]], "relaxed_in": "r²SCAN+rVV10", "starting_structure": "a calculated one from the Alexandria database"}, "ground_state": {"method": "r²SCAN+rVV10", "program": "dft", "energy_above_hull_meV_per_atom": 25, "magnetic_order": "none"}, "notes_on_the_results": {"notes": ["Every transition is moved up by 0.73 eV, which makes the least direct gap 3.55 eV, as in HSE06. The band gap in HSE06 is 2.09 eV, and without phonons nothing is absorbed between the two.", "The transition across r²SCAN+rVV10's least direct gap, at Γ, is weak: its Kane energy 2|p|²/m is 0.80 eV, as a mean over polarisations (0.00 along a, 2.4 along b and 0.00 along c). The first transition at that point whose mean Kane energy is 1 eV or more lies 0.03 eV higher.", "The polarisations' onsets lie close together: their spread, from where one reaches 1 per μm to where all do, is 0.03 eV.", "Up to 11 eV, the mean ε₂, smoothed by 0.1 eV, has peaks of 2.5 at 3.9 eV, 2.2 at 5.5 eV and 3.4 at 9.4 eV.", "The mean index rises by 0.0589 from 656 to 486 nm, for an Abbe number of 15.1, which doesn't count, since with phonons the crystal would absorb some of that light across its indirect gap.", "Sunlight (AM1.5G) offers 12.7 mA/cm² above the band gap of 2.09 eV, of which a film 500 nm thick on a mirror, with no reflection at its front, absorbs 0.3 by direct transitions. With only the radiative loss of a perfect absorber with that gap, a film's efficiency would be 0.5%. With so indirect a gap a real film also absorbs with a phonon's help, as silicon does, and could be far more efficient.", "Spin–orbit coupling, which is left out, narrows the least direct gap by 0.11 eV, and may move the onsets by as much."]}, "run_times": {"this_property": ["HSE06 single point with band energies (7 atoms, 64 k-points, bands at 2 k-points): 19 s on 16 vCPUs (Intel Xeon).", "r²SCAN+rVV10 single point with independent-particle optics (7 atoms, 64 k-points, 76 bands, k·p interpolation between the k-points): 33 s on 4 vCPUs (Intel Xeon).", "r²SCAN+rVV10 single point with independent-particle optics (7 atoms, 64 k-points, 1 k-point for the optics, 18 empty bands): 24 s on 4 vCPUs (Intel Xeon).", "Together these used 8.9 vCPU-minutes."]}}